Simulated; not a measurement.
{"formula": "CmZn3As3", "space_group": "R-3", "property": "relaxed structure and formation energy", "method": {"name": "r²SCAN", "program": "dft", "known_error": "On compounds of Pa to Cm in our tests, with or without rVV10, it missed over 50 measured formation enthalpies by 0.07 to 0.08 eV per atom and 147 volumes by 2.2% on average."}, "notes": ["DFT took every step of the relaxation. No distortion of lower symmetry was looked for, except any that an order of spins or orbitals brings, so the crystal may be unstable against one.", "The values with spin–orbit coupling rest on a further run, with no atom moved and the spins started along c. All the others leave it out. With Pa to Cm we haven't tested the coupling's effect on the formation energy against measurement, and it can differ much between functionals and between programs.", "The hull is built from a list of measured and predicted phases of these elements, in the same method. Most of those were relaxed by a learned potential and then loosely by DFT, which in a few left the potential's cell as it was.", "In our tests the cohesive energies of Th to Cm missed by up to 1 eV per atom.", "The density takes Cm's mass number as 247.", "Nearly all the compounds of Cm from which the hull is built are copies of like elements' compounds, so a missing competing phase is likelier than usual.", "Curium has no stable isotope, so this crystal is radioactive.", "Its gap is called direct or indirect in the zone of the magnetic cell, which is twice as large as the crystal's primitive cell and folds its bands.", "With spin–orbit coupling a gap in r²SCAN is usually too narrow, so it needn't be nearer the real one than the gap without.", "r²SCAN can choose the wrong magnetic order, or give one to a crystal that really has none."], "caution": "Some of these results are doubtful; see the notes after them.", "structure": {"cell": {"a": 7.144, "c": 20.638}, "sites": [["Cm", "6c", 0, 0, 0.1663], ["Zn", "18f", -0.0032, 0.3324, 0.2892], ["As", "18f", -0.0027, 0.3319, 0.7486]], "relaxed_in": "r²SCAN", "before_relaxation": {"source": "a guess, made by putting other elements into another crystal's structure, with its cell estimated from like compounds, by learned potentials and a fit to DFT's volumes", "space_group": "R-3", "cell": {"a": 7.24, "c": 20.55}, "sites": [["Cm", "6c", 0, 0, 0.1665], ["Zn", "18f", 0.0014, 0.337, 0.2884], ["As", "18f", 0.0003, 0.332, 0.7491]]}}, "values": {"formation_energy_eV_per_atom": -0.643, "energy_above_hull_meV_per_atom": 0, "cohesive_energy_eV_per_atom": 3.04, "band_gap_eV": 0.82, "gap_is_direct": false, "least_direct_gap_eV": 0.88, "density_g_per_cm3": 7.3, "volume_Å3_per_atom": 21.72, "magnetic_order": "antiferromagnetic", "kind_of_order_is_decided_in_this_method": true, "net_moment_μB_per_formula_unit": 0.0, "formation_energy_with_spin_orbit_eV_per_atom": -0.636, "band_gap_with_spin_orbit_eV": 0.66, "dimensions_of_bonding": 3, "is_polar": false, "nearest_neighbours_Å": {"Zn–As": 2.5, "Cm–As": 2.96}, "neighbours": {"Cm": "6 As at 2.96 Å and 6 Zn (3 at 3.45 and 3 at 3.48 Å) [CmAs₆ octahedron]", "Zn": "4 As (1 at 2.50, 2 at 2.51 and 1 at 2.60 Å), 3 Zn (2 at 2.98 and 1 at 3.03 Å) and 2 Cm at 3.45 and 3.48 Å [ZnAs₄ tetrahedron]", "As": "4 Zn (1 at 2.50, 2 at 2.51 and 1 at 2.60 Å) and 2 Cm at 2.96 Å"}, "lowest_mixture_of_other_formulas": [{"formula": "Zn3As2", "space_group": "I4_1/acd", "share_of_atoms": 0.714, "formation_energy_eV_per_atom": -0.221, "structure_is_from": "the Materials Project"}, {"formula": "CmAs", "space_group": "Fm-3m", "share_of_atoms": 0.286, "formation_energy_eV_per_atom": -1.618}], "energy_above_that_mixture_meV_per_atom": -23}, "notes_on_the_results": {"notes": ["Through its 6 As, Cm shares edges with 3 Cm and 6 Zn, and corners with 12 Zn. Through its 4 As, Zn shares edges with 2 Cm and 3 Zn, and corners with 4 Cm and 6 Zn (Zn–As–Zn 110 to 112°).", "The formation energy is relative to antiferromagnetic distorted double hcp Cm, hcp Zn and black As (not its usual form).", "Another structure of this formula, one built by analogy with a form of NdZn₃As₃, in space group Ama2, lies 3 meV per atom above the crystal, which counts as a tie, and has nearly the same volume.", "The relaxed crystal is itself among the listed phases, one built by analogy with a form of PuZn₃As₃.", "Its band edges weren't searched for again with spin–orbit coupling, so its gap with that may be too wide.", "At its size, the gap in r²SCAN is typically 20 to 40% too narrow, by our tests, and can be under half the real one."]}, "run_times": {"relaxation_and_ground_state": ["r²SCAN single point, 4 runs (14 atoms, spin-polarised): from 34 s (50 k-points, light settings) to 54 s (50 k-points) on 4 vCPUs (Intel Xeon), summing to 2.9 min.", "r²SCAN single point, 9 runs (spin-polarised): from 12 s (28 atoms, 25 k-points, light settings) to 94 s (28 atoms, 100 k-points) on 16 vCPUs, summing to 7.4 min.", "r²SCAN relaxation (14 atoms, 4×4×4 k-mesh, spin-polarised, 7 steps): 80 s on 16 vCPUs (Intel Xeon).", "r²SCAN single point with band energies, 3 runs (28 atoms, spin-polarised): from 57 s (18 k-points, bands at 12 k-points) to 8.7 min (100 k-points, bands at 100 k-points) on 16 vCPUs (Intel Xeon), summing to 12 min.", "r²SCAN+SOC single point with band energies (28 atoms, 18 k-points, bands at 12 k-points): 15 min on 16 vCPUs (Intel Xeon).", "Together these used 9.9 vCPU-hours."]}}